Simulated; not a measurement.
{"formula": "ZrCrIn5", "space_group": "P4/mmm", "property": "orbital make-up of the electronic states", "method": {"name": "r²SCAN, with Löwdin's projections of the states", "program": "our DFT code", "known_error": "In our tests on 61 crystals, our DFT code and VASP agreed within 0.05 eV on a centre and 1 point on a share nine times in ten, but another choice of orbitals often changes a share by 10 to 60% of itself, and typically moves a centre by 0.1 eV, or by 0.3 for an early metal's d and 0.7 for a metal's p."}, "notes": ["Our DFT code projects the states on free atoms' orbitals, made orthogonal by Löwdin's method, and our own script averages over energy, so counts and shares are approximate.", "A shell's centre is the mean energy of the middle 80% of its filled states, over all its element's atoms, and its marks are the means around their 10% and 90% points. Its count includes its share of the bonds, so a formally empty shell has one too.", "Energies are from the Fermi level, and states are counted down to −17 eV. A shell may have gaps between its marks, so its centre is a mean and needn't be a level. Weight in a distant band can pull a mark far out, and the centre too.", "Densities of states are of both spins, and are converged to about 5%, except beside narrow peaks and in dips. Those at the Fermi level are averaged over about 0.1 eV, so beside a steep edge they take in its tail.", "The rest of the states lies in shells that aren't named, such as most elements' outer s, or in no orbital, as between the atoms. Most metals' empty p shells aren't projected on, so their neighbours' counts and shares take in part of that weight.", "These states are calculated without spin–orbit coupling, which would split In 5p.", "The remaining notes are on the crystal's structure and ground state.", "r²SCAN puts the magnetic metals Cr, Fe and Co too low in energy beside many of their compounds, so one that has been made can seem unstable, most of all where that element is among its competing phases.", "r²SCAN can give a metal moments that are too large, or that the real one lacks, and can choose the wrong order."], "values": {"filled_shells": {"Zr 4d": {"electrons_per_atom": 3.2, "centre_eV": -2.24, "lower_mark_eV": -5.6, "upper_mark_eV": -0.5}, "Cr 3d": {"electrons_per_atom": 5.1, "centre_eV": -2.09, "lower_mark_eV": -3.8, "upper_mark_eV": -0.8}, "In 5s": {"electrons_per_atom": 1.1, "centre_eV": -5.99, "lower_mark_eV": -9.0, "upper_mark_eV": -2.3}, "In 5p": {"electrons_per_atom": 2.1, "centre_eV": -3.53, "lower_mark_eV": -7.7, "upper_mark_eV": -0.9}}, "states_at_the_fermi_level_per_eV_per_atom": 0.39, "mean_states_per_eV_per_atom_in_ranges_from_the_fermi_level": {"−1.5 to 0 eV": 0.43, "−0.3 to 0 eV": 0.34, "0 to 0.3 eV": 0.47, "0 to 1.5 eV": 0.64}, "shares_at_the_fermi_level_percent": {"In 5p": 39, "Zr 4d": 28, "Cr 3d": 19, "In 5s": 10, "the rest": 4}, "states_at_the_fermi_level_per_eV_per_atom_of_its_element": {"Zr 4d": 0.76, "Cr 3d": 0.51, "In 5s": 0.055, "In 5p": 0.21}}, "structure": {"cell": {"a": 4.51, "c": 7.716}, "sites": [["Zr", "1a", 0, 0, 0], ["Cr", "1b", 0, 0, 0.5], ["In", "1c", 0.5, 0.5, 0], ["In", "4i", 0, 0.5, 0.2903]], "relaxed_in": "r²SCAN", "starting_structure": "a guess, made by putting other elements into a known structure and scaling its cell"}, "ground_state": {"method": "r²SCAN", "program": "our DFT code", "energy_above_hull_meV_per_atom": 77, "magnetic_order": "antiferromagnetic"}, "notes_on_the_results": {"notes": ["Within 1.5 eV of the Fermi level the density of states, per eV and atom and averaged over about 0.1 eV, is highest (0.92) at +1.20 eV. Within 1.5 eV of the Fermi level it is lowest (0.33) at −0.15 eV."]}, "run_times": {"this_property": ["Our DFT code, r²SCAN single point with density of states (14 atoms, 192 k-points, 1,125-point k-mesh for the density of states, spin-polarised): 34 s on 16 vCPUs (AMD EPYC)."]}}